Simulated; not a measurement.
{"subject": "Segregation of As in place of Si to the (110) twin boundary of NiSi (MnP type)", "series": ["Guests in place of Si at the (110) twin boundary of NiSi (MnP type), in which the guest changes", "As in place of Si at the grain boundaries of NiSi (MnP type), in which the boundary changes"], "method": "Plane-wave PAW r²SCAN, at a cutoff of 480 eV, with no spin–orbit coupling, zero-point energy or entropy. The periodic cell has 144 sites and one guest for every 0.68 nm² of the boundary, 8.3 Å from its images. Its size is fixed, and its second boundary, whose atoms are held, is 12.5 Å away. The learned potential PET-MAD proposed forms at the boundary from 42 starts. r²SCAN relaxed 5 of those forms, mostly the likeliest to be lowest. The perfect crystal, in a cell of 96 sites, was searched likewise. Throughout, the perfect crystal included, the guest replaces one Si atom. It may prefer another sort of site, which isn't compared here. A guest beside a vacancy wasn't tried, and a large one may lie lower there. Relaxations ran to 0.015 eV/Å, looser than the program's default, on 6 k-points with a Gaussian smearing of 0.25 eV. Each energy is a single point on 36 k-points, at a smearing of 0.15 eV, with a search for lower electronic states, extrapolated to no smearing. In those the program solves a few k-points and interpolates to the rest, which isn't its default, and the search's trials take a coarser mesh. The other cells' meshes are about as dense. The other methods are such single points on r²SCAN's lowest structures, scaled to their own volume of NiSi: PBEsol (360 eV, lengths × 0.9978) and RPBE (360 eV, lengths × 1.0162). Neighbours are an element's atoms up to 1.25 times as far as its nearest. A segregation energy is a form's energy less that of the guest's lowest form in the perfect crystal, so a negative one means that the boundary binds it. Whether the guest would dissolve or precipitate isn't tested.", "known_errors": "In our tests on 6 cases in conducting compounds, twice the area moved the lowest segregation energy by 0.03 eV on average (3% of the mean size, and at most 0.05 eV), and the change in the work of separation by 0.02 eV on average (2% of the mean size, and at most 0.03 eV). Harder searches on other potentials found a form over 0.05 eV lower, in the bulk or at the boundary, in 1 of 20 random cases, and on the faces in 1 of 20. The wider cells were of NiAl, RuAl and TiN, the searches were in those, ZrN and TaN, and neither had a silicide or an antisite.", "lab_check": "Too few measurements could be compared to pass or fail our segregation energies in conducting compounds. Against the only one, a loosely measured free energy in NiAl, r²SCAN bound the guest too strongly, by 438% of the measured size.", "clean_boundary": {"method": "r²SCAN", "crystal": "MnP type", "disorientation_deg": 66.63, "energy_J_m2": 0.647, "excess_volume_A": -0.05, "work_of_separation_J_m2": 3.24, "roomiest_hole_radius_A": 1.94, "roomiest_hole_radius_in_the_bulk_A": 1.93, "repeat_in_coincidence_cells": 1, "found_by": "A search of 999 trials on interatomic potentials, ranked by the learned PET-MAD, varied the grains' slide, the boundary's number of atoms and its repeat, at the crystal's composition. r²SCAN relaxed the lowest candidates, and this is the lowest of those that ended soundly, or the simplest that ties with it."}, "in_the_perfect_crystal": [{"form": "in place of Si", "r²SCAN": {"site_without_the_guest": {"neighbours": "6 Ni at a mean 2.34 Å and 4 Si at a mean 2.91 Å", "Voronoi_volume_A3": 12.3}, "guest_to_neighbours_A": {"Ni": [2.29, 2.34, 2.35, 2.39, 2.42, 2.42], "Si": [2.71, 2.71, 3.16, 3.21, 3.34, 3.34, 3.35, 3.35, 3.36, 3.36]}, "guest_Voronoi_volume_A3": 12.9, "largest_move_of_the_host_A": 0.05, "guest_Bader_charge_e": -0.16}}], "at_the_boundary": [{"form": "in place of Si, 2.2 Å from the plane (the roomiest site)", "such_places_per_nm2": 5.88, "r²SCAN": {"site_without_the_guest": {"neighbours": "6 Ni at a mean 2.36 Å and 4 Si at a mean 2.88 Å", "Voronoi_volume_A3": 12.5}, "guest_to_neighbours_A": {"Ni": [2.31, 2.37, 2.37, 2.41, 2.43, 2.48], "Si": [2.65, 2.74, 3.17, 3.18, 3.28]}, "guest_Voronoi_volume_A3": 13.1, "largest_move_of_the_host_A": 0.06, "guest_Bader_charge_e": -0.22, "segregation_energy_eV": -0.16}}, {"form": "in place of Si, 1.9 Å from the plane", "such_places_per_nm2": 5.88, "r²SCAN": {"site_without_the_guest": {"neighbours": "6 Ni at a mean 2.33 Å and 3 Si at a mean 2.80 Å", "Voronoi_volume_A3": 12.0}, "guest_to_neighbours_A": {"Ni": [2.31, 2.34, 2.35, 2.37, 2.4, 2.45], "Si": [2.65, 2.78, 3.17, 3.29, 3.29, 3.29, 3.3, 3.3]}, "guest_Voronoi_volume_A3": 12.7, "largest_move_of_the_host_A": 0.14, "guest_Bader_charge_e": -0.2, "segregation_energy_eV": -0.01}}, {"form": "in place of Si, 1.0 Å from the plane", "such_places_per_nm2": 5.88, "r²SCAN": {"site_without_the_guest": {"neighbours": "5 Ni at a mean 2.30 Å and 3 Si at a mean 2.55 Å", "Voronoi_volume_A3": 12.1}, "guest_to_neighbours_A": {"Ni": [2.32, 2.33, 2.34, 2.35, 2.37], "Si": [2.55, 2.6, 2.71, 3.18]}, "guest_Voronoi_volume_A3": 12.7, "largest_move_of_the_host_A": 0.11, "guest_Bader_charge_e": -0.25, "segregation_energy_eV": 0.05}}, {"form": "in place of Si, 3.3 Å from the plane", "such_places_per_nm2": 5.88, "r²SCAN": {"site_without_the_guest": {"neighbours": "6 Ni at a mean 2.34 Å and 4 Si at a mean 2.88 Å", "Voronoi_volume_A3": 12.2}, "guest_to_neighbours_A": {"Ni": [2.31, 2.34, 2.37, 2.38, 2.39, 2.42], "Si": [2.59, 2.75, 3.14, 3.21]}, "guest_Voronoi_volume_A3": 12.8, "largest_move_of_the_host_A": 0.06, "guest_Bader_charge_e": -0.17, "segregation_energy_eV": 0.07}}, {"form": "in place of Si, 0.4 Å from the plane (the tightest site)", "such_places_per_nm2": 5.88, "r²SCAN": {"site_without_the_guest": {"neighbours": "7 Ni at a mean 2.44 Å and 3 Si at a mean 2.59 Å", "Voronoi_volume_A3": 11.8}, "guest_to_neighbours_A": {"Ni": [2.32, 2.39, 2.4, 2.4, 2.43, 2.73, 2.81], "Si": [2.56, 2.7, 2.78, 3.17]}, "guest_Voronoi_volume_A3": 12.6, "largest_move_of_the_host_A": 0.1, "guest_Bader_charge_e": -0.19, "segregation_energy_eV": 0.28}}], "lowest_form": {"segregation_energy_eV": {"r²SCAN": -0.16, "PBEsol": -0.14, "RPBE": -0.14}, "agreement": "The methods agree on the sign. In r²SCAN, PBEsol and RPBE the boundary binds the guest. They span 0.02 eV, or 12% of the largest."}, "cohesion": {"method": "The cell is parted at a cut whose work is within 3% of the least that was found for the clean boundary, by 13 Å of vacuum, with a dipole correction, and relaxed. The change in the work of separation is the guest's energy on the faces less that in its lowest form at the boundary (Rice and Wang's measure), so a positive one strengthens it and a negative one embrittles it. This is ideal brittle parting, with no plasticity, and it matters only as far as the guest gathers there. r²SCAN relaxed 6 of the potential's forms on the faces.", "lab_check": "Too few measurements could be compared to pass or fail our changes to cohesion in conducting compounds. r²SCAN had the right sign for 0 of 2 guests that mechanical tests find to strengthen NiAl's boundaries, or for 2 of 2 with the guest left where the cut finds it. No other compound was checked.", "doubts": ["Some of these results are doubtful; see the notes after them."], "with_the_guest_in_its_lowest_form_on_or_just_under_either_face": {"form": "in place of Si, 0.5 Å beyond the outermost plane of a face that ends in Ni and Si", "r²SCAN": {"site_without_the_guest": {"neighbours": "3 Ni at a mean 2.29 Å and 3 Si at a mean 2.67 Å"}, "guest_off_that_site_A": 0.47, "guest_to_neighbours_A": {"Ni": [2.24, 2.26], "Si": [2.6, 3.0]}, "largest_move_of_the_host_A": 0.19, "guest_Bader_charge_e": -0.19, "change_in_work_function_eV": 0.08, "segregation_energy_eV": -1.4}, "change_in_work_of_separation_eV_per_guest": {"r²SCAN": -1.24, "PBEsol": -1.16, "RPBE": -1.19}, "at_this_coverage": {"r²SCAN": {"J_m2": -0.29, "percent_of_the_clean_work": -9.0}}, "agreement": "The methods agree on the sign. In r²SCAN, PBEsol and RPBE it lowers the work of separation of the boundary. They span 0.08 eV, or 6% of the largest."}, "with_the_guest_left_where_that_cut_finds_it": {"form": "in place of Si, 0.8 Å beneath the outermost plane of a face that ends in Ni and Si, though open to the vacuum", "r²SCAN": {"site_without_the_guest": {"neighbours": "5 Ni at a mean 2.28 Å and 2 Si at a mean 2.59 Å"}, "guest_off_that_site_A": 0.31, "guest_to_neighbours_A": {"Ni": [2.18, 2.18, 2.45, 2.46, 2.5], "Si": [2.61, 3.0]}, "largest_move_of_the_host_A": 0.19, "guest_Bader_charge_e": -0.23, "change_in_work_function_eV": -0.04, "segregation_energy_eV": -0.81}, "change_in_work_of_separation_eV_per_guest": {"r²SCAN": -0.65, "PBEsol": -0.62, "RPBE": -0.57}, "at_this_coverage": {"r²SCAN": {"J_m2": -0.15, "percent_of_the_clean_work": -4.7}}, "agreement": "The methods agree on the sign. In r²SCAN, PBEsol and RPBE it lowers the work of this parting, which isn't the easiest. They span 0.08 eV, or 12% of the largest."}, "notes_on_the_results": {"doubts": ["So its faces are metastable, and the value of a guest that disturbs them is unsure by up to about 0.3 eV."]}}, "structure": {"about": "The lowest form at the boundary, relaxed in r²SCAN, in Å, from the guest outwards. The boundary is normal to z.", "cell": [[5.569, 6.108, 0.0], [-5.569, 6.108, 0.0], [0.0, 0.0, 25.082]], "atoms": "As 0.00 0.00 0.00; Ni 1.54 1.48 0.88; Ni -1.24 -1.80 0.90; Ni -1.26 0.11 -2.00; Ni 2.24 -0.70 -0.54; Ni -0.61 0.61 2.27; Ni -0.60 2.31 -0.67; Si 0.96 -2.46 0.27; Si 0.96 -0.62 -2.49; Si -1.94 2.18 1.25; Si -1.87 -2.12 -1.45; Si -2.73 -0.26 1.81; Si -2.80 1.53 -1.06; Si 2.80 1.54 -1.07; Si 2.85 -0.23 1.82; Si 0.01 1.83 -2.90; Si 0.86 -0.87 3.22; Ni -3.35 -0.70 -0.53; Ni 1.53 -2.85 -1.97; Si 0.92 3.72 0.28; Si 0.05 2.83 2.63; Ni -0.57 -3.83 -0.67; Ni 2.18 -2.45 2.21; Ni -0.58 -2.02 -3.38; Ni 1.55 1.30 3.53; Ni 1.52 3.25 -1.96; Ni -1.29 -1.59 3.56; Ni 2.21 1.10 -3.33; Si 0.05 -3.28 2.64; Ni -4.08 1.43 0.89; Si -1.91 -3.94 1.24; Ni -1.23 4.35 0.92; Si -1.87 0.66 4.17; Si -1.83 -0.29 -4.25; Si -1.84 4.02 -1.44; Ni 4.32 0.13 -1.99; Ni 2.18 3.65 2.21; Ni -3.35 1.11 -3.33; Ni 1.54 -1.01 -4.77; Si 0.02 -4.27 -2.89; Si -4.64 -0.60 -2.45; Ni -0.57 4.10 -3.38; Ni -1.25 1.98 -4.81; Si 0.95 1.25 -5.24; Ni 4.98 0.60 2.23; Si -2.78 -2.73 -3.87; Si 2.80 -2.73 -3.88; Ni -4.02 1.30 3.53; Ni -0.56 2.37 4.95; Si 5.55 -0.01 -0.03; Ni 2.21 -0.77 5.09; Si 3.71 0.67 4.15; Si 3.74 -0.29 -4.26; Si 0.00 -1.51 5.50; Si -4.71 -0.88 3.20; Ni -1.29 4.52 3.56; Si 0.94 0.96 5.86; Si 2.77 -3.05 4.46; Si 2.78 3.05 4.46; Ni -3.37 -0.77 5.09; Si 0.03 -2.43 -5.69; Ni -0.57 -0.17 -6.17; Ni -0.56 -3.73 4.96; Ni -4.03 -1.01 -4.75; Ni -1.25 -4.13 -4.80; Ni -1.26 0.21 6.39; Si 0.04 3.68 -5.68; Ni 2.22 2.96 -6.14; Si 0.00 4.60 5.50; Si 0.95 -4.86 -5.24; Ni 1.53 -2.92 6.42; Ni 2.22 -3.15 -6.14; Si -2.76 -0.93 -6.70; Ni 1.53 3.19 6.42; Si 2.82 -0.93 -6.71; Si -1.81 1.55 -7.06; Si -4.63 0.96 5.86; Si -1.85 2.47 6.87; Ni 1.55 0.81 -7.47; Ni 4.32 0.21 6.39; Si -2.77 -1.21 7.31; Si 2.80 -1.21 7.31; Ni 5.01 -0.17 -6.17; Si -1.85 -3.64 6.87; Ni -0.57 -1.94 7.76; Ni -1.26 -2.33 -7.60; Si 3.76 1.55 -7.06; Ni 2.21 1.05 7.80; Si 0.02 0.33 8.29; Si 0.04 -0.62 -8.40; Ni -4.02 0.81 -7.47; Ni -3.36 1.05 7.80; Ni -1.25 3.77 -7.60; Si 0.98 -3.01 -8.10; Si 0.98 3.10 -8.09; Ni -0.57 4.16 7.75; Ni -0.52 1.63 -9.00; Si 0.95 2.77 8.68; Si 0.95 -3.34 8.68; Ni 2.20 -1.26 -9.03; Ni 1.54 -1.07 9.22; Ni -1.25 2.05 9.17; Ni -3.36 -1.26 -9.03; Si -2.67 0.92 -9.36; Si 2.90 0.92 -9.36; Si -1.84 -1.80 9.67; Si 0.04 5.48 -8.40; Ni -0.52 -4.47 -9.00; Si 0.02 -5.78 8.29; Ni -1.25 -4.06 9.17; Ni -4.03 -1.07 9.22; Ni -1.22 -0.56 -10.32; Si -1.87 -2.78 -9.92; Si -2.75 0.63 10.10; Si 2.82 0.63 10.10; Si 3.73 -1.80 9.67; Ni -0.56 -0.10 10.56; Si -1.87 3.33 -9.92; Ni 1.56 2.49 -10.34; Si 0.91 0.27 -10.74; Ni 1.56 -3.62 -10.34; Ni 2.22 2.88 10.59; Ni 4.35 -0.56 -10.32; Ni 2.22 -3.22 10.59; Si 0.03 2.13 11.12; Si 0.11 -2.14 -11.30; Si 0.97 -1.50 11.48; Ni 5.00 -0.10 10.56; Si -4.65 0.27 -10.74; Ni -0.58 1.79 -11.64; Si 0.03 -3.98 11.12; Ni 2.26 -1.42 -11.67; Si 0.11 3.97 -11.30; Ni 1.53 0.72 12.02; Ni -1.24 -2.25 11.89; Ni -3.31 -1.42 -11.67; Si 0.97 4.60 11.48; Ni -0.58 -4.32 -11.64; Ni -1.24 3.86 11.89; Si -1.80 0.04 12.51; Ni -4.04 0.72 12.02; Si -2.74 2.43 -12.26; Si 2.83 2.43 -12.26; Si 3.77 0.04 12.51"}, "run_times": ["relaxations with the learned potential PET-MAD, which propose the guest's sites, 3 runs (96 to 144 atoms): 37 to 276 s each on 16 vCPUs (AMD EPYC).", "r²SCAN relaxation, 17 runs (96 to 144 atoms): 96 to 762 s each on 8 vCPUs (AMD EPYC).", "r²SCAN single point, with a search for lower electronic states, in the DFT code, 2 runs (96 atoms): 336 to 448 s each on 8 vCPUs (AMD EPYC).", "PBEsol stresses of the perfect crystal, for its lattice, in the DFT code (8 atoms): 54 s on 16 vCPUs (AMD EPYC).", "PBEsol single point, with a search for lower electronic states, in the DFT code, 2 runs (96 atoms): 165 to 213 s each on 8 vCPUs (AMD EPYC).", "RPBE stresses of the perfect crystal, for its lattice, in the DFT code (8 atoms): 49 s on 16 vCPUs (AMD EPYC).", "RPBE single point, with a search for lower electronic states, in the DFT code, 2 runs (96 atoms): 156 to 259 s each on 8 vCPUs (AMD EPYC).", "r²SCAN single point, with a search for lower electronic states, in the DFT code, 5 runs (144 atoms): 38 to 46 s each on one H200.", "r²SCAN single point, with a search for lower electronic states, in the DFT code (144 atoms): 44 s on one H100.", "PBEsol single point, with a search for lower electronic states, in the DFT code, 4 runs (144 atoms): 19 to 34 s each on one H200.", "PBEsol single point, with a search for lower electronic states, in the DFT code (144 atoms): 23 s on one H100.", "RPBE single point, with a search for lower electronic states, in the DFT code, 2 runs (144 atoms): 23 s each on one H100.", "r²SCAN single point, with a search for lower electronic states, in the DFT code, 3 runs (144 atoms): 649 to 1,057 s each on 16 vCPUs (AMD EPYC).", "RPBE single point, with a search for lower electronic states, in the DFT code, 3 runs (144 atoms): 23 to 30 s each on one H200."]}